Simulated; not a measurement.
{"reaction": "GaH2(NHtBu) → GaH2(NH2) + Me2C=CH2", "what": "Loss of an alkene from NHtBu in (tert-butylamido)dihydridogallium, in the gas", "ligands": {"NHtBu": "tert-butylamido", "NH2": "amido"}, "about": "Each species is calculated as one uncharged molecule in vacuum, in its lowest form found, whatever its form in a real solid, liquid or vapour. Molecules are chosen to fill series, and some have never been made.", "series": ["Loss of an alkene from NHtBu in MH2(NHtBu), in the gas", "Loss of an alkene from X in GaH2X, in the gas", "Loss of an alkene from NHtBu in Ga(NHtBu)Z2, in the gas"], "method": {"program": "The DFT code, in Gaussian basis sets, with all electrons and scalar relativity (X2C).", "structures": "Shapes, conformers and spins were searched with the learned potential OrbMol-v2. The lowest few of each spin were then relaxed in PBE0-D3(BJ), which also gave the harmonic vibrations. That used x2c-TZVPPall on C and H, and the energies' basis on other atoms.", "energies": "Single points on those structures, each with a search for lower electronic states, in x2c-TZVPPall (quadruple zeta from K on) with added diffuse functions, and with no counterpoise correction. Open shells are unrestricted, and so is a singlet where that lowers it. Each species has the spin that is lowest in ωB97M-V, which is the main method. ωB97M(2) is a double hybrid.", "CCSD(T)": "On restricted Hartree–Fock orbitals, in x2c-TZVPPall, plus MP2's change on going to x2c-QZVPPall with added diffuse functions. Hf to Hg instead have cc-pwCVTZ-PP and cc-pwCVQZ-PP, with core potentials. The valence is correlated, with any shells just under it, and the rest is frozen. It isn't extrapolated to a complete basis.", "thermal_terms": "An ideal gas at 1 bar, of rigid rotors with PBE0-D3(BJ)'s unscaled harmonic vibrations. The entropy of modes under about 100 cm⁻¹ is damped by Grimme's formula. Only one conformer counts, so entropies and free energies of floppy molecules are rough. All the methods share these terms, and the spin–orbit shift.", "charges_and_bond_orders": "Intrinsic charges and spin populations come from the DFT code's own form of intrinsic atomic orbitals, and bond orders are Wiberg–Mayer indices in similar orbitals.", "spin_orbit_coupling": "Only degenerate radicals' first-order lowering is counted, from their PBE0 orbitals, or for a free atom from the DFT code's built-in PBE atom."}, "check_against_measurements": "This kind of step is unchecked, as the check had no such case. On 16 measured enthalpies of reductive elimination (of H2, CH4, SiH4 or a halogen, mostly from groups 13 and 14), ωB97M-V is off by a mean of 11 kJ/mol (3.7%), and passes the marks that were set beforehand.", "check_of_the_search": "Of 139 random reactions that were searched again, with 2.5 times the effort and other random starts, 0 of 263 species and 2 of 32 saddles came out over 4 kJ/mol lower. The largest fall in a barrier was 41 kJ/mol (13%). The reaction enthalpies moved by a mean of 0.1 kJ/mol (0.04%). That leaves out 1 whose repeat hadn't ended.", "products_less_reactants": {"enthalpy_at_298_K_kJ_per_mol": {"ωB97M-V": 60.5, "PBE0-D3(BJ)": 67.1, "r²SCAN-D4": 61.4, "ωB97M(2)": 64.9, "CCSD(T)": 63.0}, "agreement": "The 5 values agree on its sign. They span 7 kJ/mol, or 11% of ωB97M-V's.", "its_parts_kJ_per_mol": {"ωB97M-V electronic energy": 70.5, "spin–orbit shift": 0.0, "PBE0-D3(BJ) zero-point energy": -13.7, "heating to 298 K": 3.6}, "PBE0-D3(BJ)_entropy_at_298_K_J_per_mol_K": 174, "ωB97M-V_Gibbs_energy_at_1_bar_kJ_per_mol": {"298 K": 9, "500 K": -28, "700 K": -63}, "D3(BJ)_dispersion's_part_of_PBE0's_value_kJ_per_mol": 13.3}, "barrier": {"path": "One step, in the reactant's spin, in which a hydrogen moves from the alkyl group's second carbon to the ligand's donor atom, whose bond to that group breaks. No other mechanism was searched, and one may be faster.", "search": "It's the lowest found in 24 tries with the learned potential OrbMol-v2, refined in PBE0-D3(BJ). Only the potential's own saddle, which lies close by, was followed downhill to both sides.", "check_against_measurements": "This kind of step is unchecked, as the check had no such case. A check on 9 measured activation energies (of β-hydride elimination from alkyls of B, Al and Ga, and of the decay of SiH4, Si2H6 and GeH4) missed its marks, as only 5 gave a saddle in PBE0. With ωB97M-V added for such saddles, 9 of the same cases give one, and ωB97M-V is off by a mean of 10 kJ/mol (6.3%), and most on Si2H6, whose saddle lies under its products. Its changes between like molecules are 83% off, and too few are clear for a verdict.", "from_the_separate_reactants_to_the_saddle_without_tunnelling": {"enthalpy_at_298_K_kJ_per_mol": {"ωB97M-V": 307.4, "PBE0-D3(BJ)": 293.9, "r²SCAN-D4": 288.6, "ωB97M(2)": 312.7, "CCSD(T)": 310.7}, "agreement": "The 5 values agree on its sign. They span 24 kJ/mol, or 8% of ωB97M-V's.", "its_parts_kJ_per_mol": {"ωB97M-V electronic energy": 326.7, "spin–orbit shift": 0.0, "PBE0-D3(BJ) zero-point energy": -19.9, "heating to 298 K": 0.5}, "PBE0-D3(BJ)_entropy_at_298_K_J_per_mol_K": 9, "ωB97M-V_Gibbs_energy_at_1_bar_kJ_per_mol": {"298 K": 305, "500 K": 304, "700 K": 302}, "D3(BJ)_dispersion's_part_of_PBE0's_value_kJ_per_mol": -2.2}, "saddle_in_PBE0-D3(BJ)": {"imaginary_wavenumber_cm⁻¹": 1358, "breaking": [{"bond": "C–H", "length_Å": 1.655, "order": 0.31}, {"bond": "N–C", "length_Å": 1.593, "order": 0.82}], "forming": [{"bond": "N–H", "length_Å": 1.164, "order": 0.55}], "moving_hydrogen's_intrinsic_charge_e": 0.29, "centre's_intrinsic_charge_e": 0.62, "atoms_Å": "Ga 0.000 0.000 0.000; H -0.852 -0.471 1.206; H 1.053 -0.822 -0.772; C -2.343 0.472 -1.653; C -1.918 1.873 -1.254; C -1.628 2.731 -2.434; C -2.788 2.439 -0.149; N -0.425 1.725 -0.718; H -1.676 0.078 -2.425; H -3.349 0.489 -2.074; H -2.375 -0.220 -0.797; H -0.215 2.188 -1.765; H -1.859 3.787 -2.300; H -1.985 2.348 -3.388; H -2.784 1.817 0.752; H -2.458 3.446 0.120; H -3.817 2.516 -0.502; H -0.255 2.498 -0.078"}}, "rates": {"method": "Transition-state theory for this one path, with no tunnelling or recrossing. It's capped where the step or its reverse would outrun the collisions of hard spheres 5 Å across. It's the forward rate alone, in the high-pressure limit, so a small molecule at a reactor's pressure can be far slower, and a surface far faster. The rates aren't checked against measurements, and an error of 10 kJ/mol changes one 8-fold at 300 °C. The methods share their entropies, whose error can be tenfold too, and isn't in the spread.", "200 °C": {"log10_of_the_rate_per_s": {"ωB97M-V": -20.5, "PBE0-D3(BJ)": -19.0, "r²SCAN-D4": -18.5, "ωB97M(2)": -21.1, "CCSD(T)": -20.9}, "spread_across_methods_in_powers_of_ten": 2.7, "in_ωB97M-V": {"set_by": "the saddle", "ΔH_kJ_per_mol": 308, "log10_of_the_prefactor_of_exp(−ΔH/RT)_per_s": 13.4}}, "300 °C": {"log10_of_the_rate_per_s": {"ωB97M-V": -14.5, "PBE0-D3(BJ)": -13.3, "r²SCAN-D4": -12.8, "ωB97M(2)": -15.0, "CCSD(T)": -14.8}, "spread_across_methods_in_powers_of_ten": 2.2, "in_ωB97M-V": {"set_by": "the saddle", "ΔH_kJ_per_mol": 308, "log10_of_the_prefactor_of_exp(−ΔH/RT)_per_s": 13.5}}, "400 °C": {"log10_of_the_rate_per_s": {"ωB97M-V": -10.3, "PBE0-D3(BJ)": -9.3, "r²SCAN-D4": -8.9, "ωB97M(2)": -10.7, "CCSD(T)": -10.6}, "spread_across_methods_in_powers_of_ten": 1.9, "in_ωB97M-V": {"set_by": "the saddle", "ΔH_kJ_per_mol": 308, "log10_of_the_prefactor_of_exp(−ΔH/RT)_per_s": 13.6}}}, "species": [{"species": "GaH2(NHtBu)", "name": "(tert-butylamido)dihydridogallium", "formula": "C4H12GaN", "spin": "singlet", "starts_relaxed": {"by the learned potential": 32, "by DFT, until clearly higher": 3}, "in_PBE0-D3(BJ)": {"bonds_to_the_centre": [{"ligand": "H", "count": 2, "distances_Å": {"Ga–H": 1.548}, "bond_order": 0.95, "relaxed_force_constant_N_per_m": 231, "ligand's_intrinsic_charge_e": -0.15}, {"ligand": "NHtBu", "count": 1, "distances_Å": {"Ga–N": 1.809}, "bond_order": 1.13, "relaxed_force_constant_N_per_m": 374, "ligand's_intrinsic_charge_e": -0.26}], "angles_degrees": {"H–Ga–H": [126], "H–Ga–N": [113, 121]}, "centre's_charge_e": {"intrinsic": 0.56, "Bader": 1.3}, "dipole_moment_D": 1.03, "highest_filled_level_eV": -6.75, "orbital_gap_eV": 5.96, "zero_point_energy_kJ_per_mol": 399.1, "entropy_at_298_K_J_per_mol_K": 379, "strongest_harmonic_infrared_bands_[cm⁻¹,km/mol]": [[559, 121], [743, 139], [1271, 116], [2002, 188], [2023, 110]], "atoms_Å": "Ga 0.000 0.000 0.000; H 0.939 -0.275 1.200; H -1.318 -0.739 -0.311; C -1.232 1.250 -2.703; C 0.068 1.928 -2.302; C 1.096 1.760 -3.422; C -0.186 3.417 -2.068; N 0.585 1.328 -1.079; H -1.622 1.697 -3.618; H -1.080 0.184 -2.883; H -1.989 1.358 -1.923; H 2.044 2.227 -3.146; H 1.281 0.701 -3.610; H 0.750 2.224 -4.348; H 0.735 3.921 -1.762; H -0.926 3.556 -1.278; H -0.550 3.904 -2.976; H 1.453 1.761 -0.799"}}, {"species": "GaH2(NH2)", "name": "amidodihydridogallium", "formula": "H4GaN", "spin": "singlet", "starts_relaxed": {"by the learned potential": 24, "by DFT, until clearly higher": 3}, "in_PBE0-D3(BJ)": {"bonds_to_the_centre": [{"ligand": "H", "count": 2, "distances_Å": {"Ga–H": 1.545}, "bond_order": 0.94, "relaxed_force_constant_N_per_m": 235, "ligand's_intrinsic_charge_e": -0.16}, {"ligand": "NH2", "count": 1, "distances_Å": {"Ga–N": 1.804}, "bond_order": 1.12, "relaxed_force_constant_N_per_m": 385, "ligand's_intrinsic_charge_e": -0.31}], "angles_degrees": {"H–Ga–H": [127], "H–Ga–N": [117]}, "centre's_charge_e": {"intrinsic": 0.64, "Bader": 1.32}, "dipole_moment_D": 0.82, "highest_filled_level_eV": -7.45, "orbital_gap_eV": 6.63, "zero_point_energy_kJ_per_mol": 102.2, "entropy_at_298_K_J_per_mol_K": 264, "strongest_harmonic_infrared_bands_[cm⁻¹,km/mol]": [[304, 198], [623, 48], [694, 152], [772, 86], [2015, 294]], "atoms_Å": "Ga 0.000 0.000 0.000; H 0.080 -1.301 -0.830; H 1.064 1.118 0.080; N -1.495 0.239 0.981; H -1.666 1.041 1.562; H -2.258 -0.414 1.014"}}, {"species": "Me2C=CH2", "name": "isobutene", "formula": "C4H8", "smiles": "C=C(C)C", "spin": "singlet"}], "run_times": ["search over shapes, conformers and spins, with the learned potential OrbMol-v2, 3 runs (6 to 18 atoms): 18 to 150 s each on 4 vCPUs (AMD EPYC, Intel Xeon).", "PBE0-D3(BJ) relaxations and vibrations, in the DFT code (18 atoms): 266 s on 8 vCPUs (AMD EPYC).", "single points in four functionals, with PBE0's charges and bond orders, in the DFT code, 2 runs (18 atoms): 112 to 179 s each on 8 vCPUs (AMD EPYC).", "PBE0-D3(BJ) relaxations and vibrations, in the DFT code, 2 runs (6 to 12 atoms): 16 to 83 s each on 4 vCPUs (AMD EPYC).", "single points in four functionals, with PBE0's charges and bond orders, in the DFT code, 2 runs (6 to 12 atoms): 26 to 53 s each on 4 vCPUs (AMD EPYC).", "CCSD(T) in a triple-zeta basis, and MP2 in a quadruple-zeta one, in the DFT code, 2 runs (18 atoms): 230 to 241 s each on 16 vCPUs (AMD EPYC).", "CCSD(T) in a triple-zeta basis, and MP2 in a quadruple-zeta one, in the DFT code, 2 runs (6 to 12 atoms): 10 to 16 s each on 8 vCPUs (AMD EPYC).", "search for the saddle point, with the learned potential OrbMol-v2 (18 atoms): 234 s on 4 vCPUs (Intel Xeon).", "PBE0-D3(BJ) saddle search and vibrations, in the DFT code (18 atoms): 131 s on 8 vCPUs (AMD EPYC)."]}